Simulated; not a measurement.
{"property": "binding of a point defect to a dislocation", "host": "AlN", "host_structure": "wurtzite", "dislocation": "threading edge (a-type) dislocation", "burgers_vector": "1/3⟨11-20⟩, 3.11 Å long", "line": "[0001]", "glide_plane": "{1-100}", "form": "4 ring (rings as seen along the line)", "defect": "Li in place of Al", "series": ["Substitutes for Al, and its vacancy, at the threading edge (a-type) dislocation (4 ring) in AlN, by defect", "Li in place of Al at the dislocations of AlN, by dislocation"], "definition": "The defect's energy in the perfect crystal less that at its best place found at the core, each over the same cell without it, so that a positive value means attraction. The defect is defined by the atoms added and removed, and may take any shape. The main value has the Fermi level at the middle of each method's own gap, and on each side the charge that HSE06 makes stable there, among those found. The cores' own bands keep their filling.", "cell": "A periodic cell of 680 atoms, 10.0 Å long along the line, has two straight dislocations of opposite sign. Each lies 18 Å from the nearest other, and the cell was strained to cancel its mean stress, except along the line. One dislocation takes the defect.", "method": "Plane-wave PAW DFT in our DFT code, at 0 K, with no vibrations or spin–orbit coupling. Every run has a cutoff of 330 eV (the middle of its fade, and below the program's default for many elements) and Gaussian smearing of 0.01 eV. r²SCAN relaxed the structures, at its own lattice. The values in HSE06 and a dielectric-dependent r²SCAN hybrid (23.6% exact exchange, which is 1/ε∞ in r²SCAN) are single points on those. Each supercell's energy follows our DFT code's search for lower electronic states, magnetic ones included. The reference is a perfect supercell of 672 atoms with the same length along the line. Forces are under 0.02 eV/Å, at the k-point (¼, ¼, ¼). Charged cells have Kumagai and Oba's correction, with r²SCAN's static permittivity (a mean of 8.2), and the two cells are aligned by the potential at the atoms farthest from the cores. A charge counts only where our own test finds its carriers bound to the defect, and not spread through the cell or along a core. A carrier that only a hybrid's own relaxation would trap is missed.", "search": "At the core the learned potential PET-MAD made 63 relaxations, from unlike sites and from random leaps. At each charge of the main search another learned potential relaxed 43 starts. DFT relaxed 30 structures: the lowest of those and some sites picked for their strain or bonding, and at other charges its own lowest and some with a bond opened. The perfect crystal was searched likewise, with 9 in DFT.", "known_errors": "This kind of calculation missed its small check against measurements. In Si, r²SCAN binds neutral O 44% and neutral B 90% more strongly than measured, and neutral Au 53% more weakly, though measurements average over sites. A weaker check of sites, mostly against images of nitride alloys, passed with 9 of 10: in eight cases in GaN, AlN and diamond (four from one experiment) r²SCAN puts the solute on the observed side of the core, as its size alone would, and in GaN it picks the dislocation that gathers more Al, but not the one that gathers more Mg. Binding energies in other hosts, and the charge levels, are unchecked. In 15 repeats, a cell with 1.8 times the atoms changed r²SCAN's binding by 0.025 eV (3%) on average, and by up to 0.08 eV (20%) for a charged dopant in GaAs. In 5, a longer line changed it by 0.016 eV (1%) on average. In 29 random cases, two searches from different seeds, one twice as wide and neither with exchanges of atoms, gave main values within 0.05 eV in 25. For a vacancy and an interstitial in SiC they differed by 0.6 and 0.7 eV (19 and 66%). In 6 cases the energy at some charge differed by over 0.1 eV, so the other charges and the levels are less sure. On 67 bindings in 14 semiconductors, r²SCAN in VASP differed by 0.024 eV (2%) on average, and at most by 0.18 eV (43%), for Cu in InP. That leaves out five in which VASP ended in another spin state, and those in which it gave no value. In 58 tests of r²SCAN, PBEsol and RPBE on small cells, these settings gave forces within 0.5% of those at 600 eV with the default cores.", "doubts": ["Some of these results are doubtful; see the notes after them."], "charge": {"at_the_core": -2, "in_the_perfect_crystal": -2}, "binding_energy_eV": {"r²SCAN": 2.02, "HSE06": 2.04, "dielectric-dependent r²SCAN hybrid": 2.24}, "agreement": "All find attraction. They span 0.22 eV, or 10% of their mean size.", "by_charge": {"+2": {"r²SCAN at the core": "leaves holes in a band", "r²SCAN in the perfect crystal": "leaves holes in a band"}, "+1": {"r²SCAN at the core": "5 N + 2 Al at 2.02–2.52 Å, 1.0 μB", "r²SCAN in the perfect crystal": "4 N at 2.07–2.08 Å, 3.0 μB", "binding_eV": {"r²SCAN": 3.85, "HSE06": 4.3}}, "0": {"r²SCAN at the core": "5 N + 2 Al at 2.02–2.52 Å, 0.0 μB", "r²SCAN in the perfect crystal": "4 N at 1.92–2.22 Å, 2.0 μB", "binding_eV": {"r²SCAN": 3.08, "HSE06": 3.5}}, "−1": {"r²SCAN at the core": "5 N at 1.97–2.46 Å, 1.0 μB", "r²SCAN in the perfect crystal": "4 N at 1.96–2.32 Å, 1.0 μB", "binding_eV": {"r²SCAN": 2.4, "HSE06": 2.41}}, "−2": {"r²SCAN at the core": "3 N at 2.01–2.17 Å, 0.0 μB", "r²SCAN in the perfect crystal": "4 N at 2.03–2.05 Å, 0.0 μB", "binding_eV": {"r²SCAN": 2.02, "HSE06": 2.04}}}, "charge_levels": {"about": "Transitions between the charges that count, in eV above the perfect crystal's valence edge, so with no shallow, hydrogen-like ones. HSE06 has only the charges that r²SCAN makes stable, or nearly so, in or near its gap, at the core or in the crystal. The core's are given only within the window in which the clean core stays neutral, as judged by the clean array's bands and by opening a bond to trap two carriers, with like trials of one. Here it's narrowed by a deeper trap, which separate runs found by relaxing a guest's charged form without the guest.", "r²SCAN": {"crystal's_gap": 4.91, "in_the_perfect_crystal": {"+1/0": 0.09, "0/−1": 0.6, "−1/−2": 1.38}, "window": [0.56, 3.09], "at_the_core": {"+1/0": 0.86, "0/−1": 1.29, "−1/−2": 1.75}, "binding_eV_with_the_Fermi_level_at_the_window's_ends": [3.39, 2.02]}, "HSE06": {"crystal's_gap": 5.59, "in_the_perfect_crystal": {"+1/0": 0.51, "0/−1": 1.02, "−1/−2": 1.83}, "window": [0.63, 3.72], "at_the_core": {"+1/0": 1.31, "0/−1": 2.1, "−1/−2": 2.2}, "binding_eV_with_the_Fermi_level_at_the_window's_ends": [4.18, 2.04]}}, "by_place": {"about": "r²SCAN's binding at each unlike place that it relaxed, with the charge 0 there and in the perfect crystal. It leaves out 1 where the defect didn't hold that charge or the other dislocation changed, which may be lower.", "columns": ["x from the core's middle (Å)", "y", "the clean site's volume (% over the crystal's)", "nearest atoms", "binding (eV)"], "rows": [[1.5, -0.6, -0.8, "5 N + 2 Al at 2.02–2.52 Å, with 0 μB, for 2 in the crystal", 3.08], [1.5, -1.0, -0.8, "3 N + 1 Al at 1.99–2.47 Å, with 0 μB, for 2 in the crystal", 2.89], [1.4, -1.2, -0.8, "4 N at 1.92–2.38 Å, with 0 μB, for 2 in the crystal", 2.77], [-2.2, 1.6, 12.4, "2 N at 1.95–1.99 Å", 2.57], [-2.2, 1.6, 12.4, "3 N at 1.99–2.03 Å", 2.5], [0.0, 0.3, 8.5, "4 N at 2.07–2.46 Å, with 0 μB, for 2 in the crystal", 2.37], [0.0, -2.7, -8.9, "4 N at 1.82–1.91 Å, with 0 μB, for 2 in the crystal", 2.01], [13.2, -0.7, -1.1, "4 N at 1.93–2.25 Å", 0.02, "between the dislocations"]]}, "structures_in_r²SCAN": {"about": "Of the main states. Atoms are given in Å from the guest, with z along the line, and at the core y normal to {1-100}. The crystal's nearest neighbours are 1.89 Å apart. A Löwdin charge depends on its basis, and suits only a comparison of the two places.", "clean_core": {"period_ang": 4.98, "in_4.98_ang_of_line": {"rings_of_3_4_5_or_7_atoms": {"4": 2}, "atoms_without_their_four_usual_neighbours": {"Al bonded to 5 N": 1, "N bonded to 5 Al": 1}}, "shortest_and_longest_bonds_ang": {"Al–N": [1.82, 2.23]}, "least_and_greatest_bond_angle_deg": [71, 149]}, "at_the_core": {"ang_from_the_core's_middle": 2.5, "side": "away from the extra half-plane (stretched)", "clean_site's_Voronoi_volume_percent_over_the_crystal's": 11.4, "clean_site's_neighbours": {"N": 4}, "electron's_potential_energy_at_the_clean_site_over_the_far_atoms'_eV": -0.92, "nearest_atoms": "3 N at 2.01–2.17 Å", "ang_off_its_site": 0.24, "host_atoms_that_moved_over_0.3_bonds": 0, "Lowdin_charge_e": 0.79, "moment_added_to_the_cell_muB": 0.0, "charge_correction_eV": 0.23, "atoms": ["Li 0.00 0.00 0.00", "N -0.25 1.87 -0.67", "N 1.80 -0.89 -0.67", "N -0.22 -0.17 2.16", "N -2.38 -1.40 -0.68", "Al -0.28 1.65 2.42", "Al 1.37 2.61 -0.08", "Al -0.80 -2.87 -0.09", "Al 1.59 -0.85 2.39", "Al -0.22 1.67 -2.53", "Al -1.92 2.50 -0.08", "Al 1.68 -0.83 -2.54", "N 0.07 -0.04 -3.21", "Al 3.23 0.11 -0.07", "Al -1.92 -1.28 2.36", "Al 2.11 -2.60 -0.07"]}, "in_the_perfect_crystal": {"nearest_atoms": "4 N at 2.03–2.05 Å", "ang_off_its_site": 0.02, "host_atoms_that_moved_over_0.3_bonds": 0, "Lowdin_charge_e": 0.79, "moment_added_to_the_cell_muB": 0.0, "charge_correction_eV": 0.26, "atoms": ["Li 0.00 0.00 0.00", "N 1.67 -0.96 -0.63", "N -1.67 -0.96 -0.63", "N 0.00 1.93 -0.63", "N 0.00 0.00 2.05", "Al 1.54 -0.89 -2.45", "Al -1.54 -0.89 -2.45", "Al 0.00 1.78 -2.45", "Al 0.00 1.77 2.47", "Al 1.53 -0.88 2.47", "Al -1.53 -0.88 2.47", "Al -1.55 -2.66 0.00", "Al 1.55 -2.66 0.00", "Al -3.08 -0.01 0.00", "Al 3.08 -0.01 0.00", "Al 1.53 2.67 0.00", "Al -1.53 2.68 0.00", "N 0.00 0.00 -3.10"]}}, "notes_on_the_results": {"doubts": ["With the guest replaced by Al again, the dislocation relaxed up to 0.23 eV below the clean cell in r²SCAN. In every method such a fall is taken off the binding of each state whose core has changed in that way, which the main one's hasn't. A state that is only about halfway there is unsure by the whole fall, and a level includes any difference between its two charges' falls."]}, "run_times": ["r²SCAN relaxation of the host alone in the dipole's cell, with a search for lower electronic states, in our DFT code (680 atoms): 462 s on 16 vCPUs (AMD EPYC).", "a search of a defect's sites and shapes, with the learned potential PET-MAD, 2 runs (672 to 680 atoms): 175 to 286 s each on 16 vCPUs (Intel Xeon).", "r²SCAN relaxation of the defect in the dipole's cell, with a search for lower electronic states, in our DFT code, 30 runs (680 atoms): 26 to 192 s each on one H100.", "relaxations with a learned potential, and not DFT, 10 runs (672 to 680 atoms): 6 to 28 s each on one shared H100.", "r²SCAN relaxation of the host after the guest has left, in the dipole's cell, with a search for lower electronic states, in our DFT code, 10 runs (680 atoms): 24 to 32 s each on one H100.", "HSE06 single point of the defect in the dipole's cell, with a search for lower electronic states, in our DFT code, 4 runs (680 atoms): 43 to 46 s each on one H100.", "HSE06 single point of the host alone in the dipole's cell, with a search for lower electronic states, in our DFT code (680 atoms): 38 s on one H200.", "r²SCAN relaxation of carriers that the clean core traps, in the dipole's cell, with a search for lower electronic states, in our DFT code, 4 runs (680 atoms): 784 to 5,592 s each on 16 vCPUs (AMD EPYC, Intel Xeon).", "r²SCAN relaxation of the host after the guest has left, in the dipole's cell, with a search for lower electronic states, in our DFT code (680 atoms): 2,333 s on 16 vCPUs (Intel Xeon).", "HSE06 single point of carriers that the clean core traps, in the dipole's cell, with a search for lower electronic states, in our DFT code (680 atoms): 1,411 s on 32 vCPUs (Intel Xeon).", "HSE06 single point of the host after the guest has left, in the dipole's cell, with a search for lower electronic states, in our DFT code (680 atoms): 1,830 s on 32 vCPUs (Intel Xeon).", "dielectric-dependent r²SCAN hybrid single point of the defect in the dipole's cell, with a search for lower electronic states, in our DFT code (680 atoms): 58 s on one H100.", "dielectric-dependent r²SCAN hybrid single point of the host alone in the dipole's cell, with a search for lower electronic states, in our DFT code (680 atoms): 60 s on one H200.", "r²SCAN relaxation of the host alone in the perfect supercell, with a search for lower electronic states, in our DFT code (672 atoms): 371 s on 16 vCPUs (AMD EPYC).", "r²SCAN relaxation of the defect in the perfect supercell, with a search for lower electronic states, in our DFT code, 9 runs (672 atoms): 23 to 268 s each on one H100.", "HSE06 single point of the defect in the perfect supercell, with a search for lower electronic states, in our DFT code, 4 runs (672 atoms): 45 to 85 s each on one H100.", "HSE06 single point of the host alone in the perfect supercell, with a search for lower electronic states, in our DFT code (672 atoms): 45 s on one H200.", "dielectric-dependent r²SCAN hybrid single point of the defect in the perfect supercell, with a search for lower electronic states, in our DFT code (672 atoms): 60 s on one H100.", "dielectric-dependent r²SCAN hybrid single point of the host alone in the perfect supercell, with a search for lower electronic states, in our DFT code (672 atoms): 54 s on one H200."]}